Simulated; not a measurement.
{"formula": "PbBi2Po2S2", "space_group": "R-3m", "property": "lattice thermal conductivity", "of": {"temperature_K": 300}, "method": {"name": "the phonons' Boltzmann equation with three-phonon, four-phonon and isotope scattering, and wave-like tunnelling between branches, on forces from r²SCAN+rVV10", "program": "The DFT code, phono3py 4.13 and FourPhonon 1.3, with our own scripts for the force constants", "known_error": "In our test of r²SCAN+rVV10 near 300 K on 14 crystals of layers or chains, and none of molecules, it was typically a factor of 1.4 from the measured value, and mostly too high."}, "notes": ["The crystal is taken as perfectly ordered, and any mixing of its elements on one kind of site, as in a solid solution, would usually lower the conductivity, and greatly if their masses differ widely.", "The conductivity is a mean over directions, for the perfect lattice as it is at 0 K, whether or not that survives to this temperature.", "The force constants were fitted to the forces in 114 randomly displaced supercells, with Born charges found by perturbation theory with r²SCAN.", "The strongest bonds set the cubic forces' share, which says little of a loosely held atom.", "The carriers' medians are weighted by the heat that each mode carries, and that of the free path needn't be the product of the other two. These medians follow whichever modes still carry the heat, so more scattering can raise them.", "Branches are counted from the lowest at each wavevector.", "The phonons' mesh has 1,521 wavevectors, and a listed mode's share of the heat is that of all its equivalent wavevectors together. The modes nearest Γ also stand for the longer waves that the mesh misses, so their shares, and those of the lowest frequencies, depend on the mesh.", "Tunnelling between branches is in the conductivity, and is left out of the shares of the heat and of the medians.", "Po is taken as one isotope, and the defects that radioactive decay leaves in a real crystal, which lower its conductivity, are left out.", "Wavevectors q are in the reciprocal axes of the conventional cell.", "The vibrations are calculated without spin–orbit coupling, which can shift them with such heavy atoms.", "The remaining notes are on the crystal's structure and ground state.", "Nearly all the compounds of Po from which the hull is built are copies of like elements' compounds, so a missing competing phase is likelier than usual.", "The ground state's two gaps alone don't show whether spin–orbit coupling has inverted the bands.", "Without spin–orbit coupling, the gap in r²SCAN+rVV10 of a compound of Pb, Bi or Po can be far wider than the real one, as it is in PbTe and Bi₂Te₃.", "With spin–orbit coupling a gap in r²SCAN+rVV10 is usually too narrow, unless the bands are inverted, so it needn't be nearer the real one than the gap without."], "caution": "Some of these results are doubtful; see the notes after them.", "structure": {"cell": {"a": 4.291, "c": 40.824}, "sites": [["Pb", "3a", 0, 0, 0], ["Bi", "6c", 0, 0, 0.4161], ["Po", "6c", 0, 0, 0.1286], ["S", "6c", 0, 0, 0.2927]], "relaxed_in": "r²SCAN+rVV10", "starting_structure": "a calculated one, made by putting other elements into a structure from the Materials Project or the Crystallography Open Database, with its cell estimated from like compounds, by learned potentials and a fit to DFT's volumes"}, "values": {"conductivity_W_per_m_K": 1.0, "conductivity_by_axis_W_per_m_K": {"a": 1.3, "b": 1.3, "c": null}, "isotopically_pure_conductivity_W_per_m_K": 1.0, "conductivity_in_100_nm_grains_W_per_m_K": 0.81, "frequency_below_which_heat_is_carried_in_100_nm_grains_cm-1": {"50%": 30, "90%": 97}, "percent_of_heat_by_the_lowest_three_branches_in_100_nm_grains": 61, "lattice_thermal_diffusivity_mm2_per_s": 0.77, "isochoric_heat_capacity_MJ_per_m3_K": 1.31, "heat_carriers": {"median_free_path_nm": 18, "median_speed_km_per_s": 1.2, "median_lifetime_ps": 15, "percent_of_heat_capacity_that_carries_half_the_heat": 1.2}, "frequency_below_which_heat_is_carried_cm-1": {"50%": 22, "90%": 92}, "percent_of_heat_by_frequency_cm-1": {"0 to 20": 38, "20 to 40": 36, "40 to 60": 9, "60 to 80": 3, "80 to 100": 7, "100 to 120": 3, "over 120": 4}, "percent_of_heat_by_branch": {"1": 27, "2": 21, "3": 22, "4": 4, "5": 3, "6": 3, "7 to 21": 20}, "modes_that_carry_the_most_heat": [{"branch": 3, "at": "q = (1/13, 0, 0)", "equivalent_wavevectors": 6, "frequency_cm-1": 20, "speed_km_per_s": 2.7, "lifetime_ps": 22, "percent_of_heat": 3.3}, {"branch": 3, "at": "q = (0, 1/13, 1/3)", "equivalent_wavevectors": 6, "frequency_cm-1": 20, "speed_km_per_s": 2.6, "lifetime_ps": 24, "percent_of_heat": 2.9}, {"branch": 3, "at": "q = (0, 0, 1/3)", "equivalent_wavevectors": 2, "frequency_cm-1": 6, "speed_km_per_s": 2.3, "lifetime_ps": 240, "percent_of_heat": 2.6}, {"branch": 1, "at": "q = (1/13, 0, 0)", "equivalent_wavevectors": 6, "frequency_cm-1": 11, "speed_km_per_s": 1.7, "lifetime_ps": 42, "percent_of_heat": 2.5}, {"branch": 1, "at": "q = (1/13, 0, 1/3)", "equivalent_wavevectors": 6, "frequency_cm-1": 10, "speed_km_per_s": 1.4, "lifetime_ps": 72, "percent_of_heat": 2.4}, {"branch": 2, "at": "q = (1/13, 0, 1/3)", "equivalent_wavevectors": 6, "frequency_cm-1": 10, "speed_km_per_s": 1.5, "lifetime_ps": 62, "percent_of_heat": 2.4}, {"branch": 2, "at": "q = (1/13, 0, 0)", "equivalent_wavevectors": 6, "frequency_cm-1": 11, "speed_km_per_s": 1.6, "lifetime_ps": 44, "percent_of_heat": 2.3}, {"branch": 3, "at": "q = (1/13, 0, 1/3)", "equivalent_wavevectors": 6, "frequency_cm-1": 21, "speed_km_per_s": 2.2, "lifetime_ps": 26, "percent_of_heat": 2.2}], "heat_capacity_weighted_anharmonic_linewidth_percent_of_frequency": 7.7, "cubic_forces_at_classical_thermal_displacements_percent_of_harmonic": 22, "four_phonon_percent_of_heat_carrying_phonons_scattering": 13, "tunnelling_percent_of_conductivity": 20}, "ground_state": {"method": "r²SCAN+rVV10", "program": "dft", "energy_above_hull_meV_per_atom": 0, "magnetic_order": "none"}, "notes_on_the_results": {"notes": ["The lowest value by direction isn't settled, since much of it is tunnelling between modes, which this method overestimates across weakly bound layers or chains. So only the highest counts as a value.", "The conductivity would be 13% higher without four-phonon scattering, and unchanged in the relaxation-time approximation.", "Our own correction for the longest sound waves, which phono3py's mesh samples poorly, gives 7% of the conductivity.", "The grains' walls are taken to scatter every phonon. The conductivity in grains includes 0.19 W/(m K) of tunnelling, which was calculated again with the walls' scattering added to the modes' widths.", "Tunnelling isn't calculated again for the mean values without four-phonon scattering and with one isotope of each element, but is held at 0.20 W/(m K).", "By the fitted force constants, the lowest optical mode at Γ is 25 cm⁻¹, moving the atoms mostly perpendicular to c, with 59% of its kinetic energy on Bi and 41% on Po; and the lowest mode of the waves that double the cell, at q = (0, 0, 3/2), is 12 cm⁻¹, moving the atoms mostly perpendicular to c, with 40% of its kinetic energy on Bi, 33% on Po and 23% on Pb. Under 40 cm⁻¹ the fit can be off by tens of cm⁻¹, and can hide a weak instability. A mode can be low because its atoms are heavy, so these shares needn't show which atom is held most loosely.", "At 300 K its phonons are strongly damped. Heat then also shifts their frequencies, which is left out, and can change the value by a third or more.", "A separate calculation of its harmonic spectrum, by frozen waves, found no imaginary mode at its own wavevectors."]}, "run_times": {"this_property": ["Drawing of randomly displaced supercells: 1 s on 4 vCPUs (Intel Xeon).", "r²SCAN+rVV10 single point, 114 runs: from 28 s (21 atoms, 16 k-points) to 3.1 min (35 atoms, 24 k-points) on 16 vCPUs (Intel Xeon), summing to 1.9 h.", "r²SCAN+rVV10 single point, 4 runs (35 atoms, 4 k-points): 4.0 to 4.5 min each on 4 vCPUs (Intel Xeon), summing to 17 min.", "r²SCAN DFPT permittivity and Born charges with their ground state (7 atoms, 196 k-points, 3,360-point non-uniform k-mesh for the field's response in a reduced basis): 14 min on 32 vCPUs (AMD EPYC).", "phono3py and FourPhonon, phonon Boltzmann transport with three-phonon scattering and randomly sampled four-phonon processes, after a fit of force constants to given forces (7 atoms, 1,521 three-phonon q-points): 2.9 min on 16 vCPUs (Intel Xeon).", "Together these used 40 vCPU-hours."]}}